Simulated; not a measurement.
{"formula": "NaSc3Br8", "space_group": "Cmc2_1", "property": "orbital make-up of the electronic states", "method": {"name": "r²SCAN+rVV10, with Löwdin's projections of the states", "program": "our DFT code", "known_error": "In our tests on 61 crystals, our DFT code and VASP agreed within 0.05 eV on a centre and 1 point on a share nine times in ten, but another choice of orbitals often changes a share by 10 to 60% of itself, and typically moves a centre by 0.1 eV, or by 0.3 for an early metal's d and 0.7 for a metal's p."}, "notes": ["Our DFT code projects the states on free atoms' orbitals, made orthogonal by Löwdin's method, and our own script averages over energy, so counts and shares are approximate.", "A shell's centre is the mean energy of the middle 80% of its filled states, over all its element's atoms, and its marks are the means around their 10% and 90% points. Its count includes its share of the bonds, so a formally empty shell has one too.", "Energies are from the valence-band top, and states are counted down to −17 eV. A shell may have gaps between its marks, so its centre is a mean and needn't be a level. Weight in a distant band can pull a mark far out, and the centre too.", "The shares of the highest filled and the lowest empty state are means over any states that are degenerate with them. Those within 0.3 eV can differ, since a flatter band nearby can outweigh that state.", "The rest of the states lies in shells that aren't named, such as most elements' outer s, or in no orbital, as between the atoms. Most metals' empty p shells aren't projected on, so their neighbours' counts and shares take in part of that weight.", "The d shell of Sc is wide enough to take in part of the neighbours' states, so its weight in the filled states can be too high.", "These states are calculated without spin–orbit coupling, which would split Br 4p.", "The remaining notes are on the crystal's structure and ground state.", "Without a U, the gap in r²SCAN+rVV10 of a compound with moments on an open d shell can be several times too narrow.", "r²SCAN+rVV10 can choose the wrong magnetic order, or give one to a crystal that really has none."], "caution": "The crystal's structure or ground state is in some doubt; see the notes after the results.", "values": {"filled_shells": {"Sc 3d": {"electrons_per_atom": 1.7, "centre_eV": null, "lower_mark_eV": null, "upper_mark_eV": -0.1}, "Br 4p": {"electrons_per_atom": 5.4, "centre_eV": -4.64, "lower_mark_eV": -5.9, "upper_mark_eV": -3.4}}, "shares_within_0.3_eV_of_the_valence_band_top_percent": {"Sc 3d": 88, "Br 4p": 8, "the rest": 4}, "shares_within_0.3_eV_of_the_conduction_band_bottom_percent": {"Sc 3d": 90, "Br 4p": 6, "the rest": 5}, "shares_of_the_highest_filled_state_percent": {"Sc 3d": 90, "Br 4p": 7, "the rest": 3}, "shares_of_the_lowest_empty_state_percent": {"Sc 3d": 90, "Br 4p": 4, "the rest": 5}}, "structure": {"cell": {"a": 7.769, "b": 13.013, "c": 13.341}, "sites": [["Na", "4a", 0, 0.157, 0], ["Sc", "4a", 0, 0.3115, 0.2585], ["Sc", "8b", 0.2417, 0.0898, 0.2614], ["Br", "4a", 0, 0.0036, 0.6493], ["Br", "4a", 0, 0.155, 0.3952], ["Br", "4a", 0, 0.3362, 0.8749], ["Br", "4a", 0, 0.4991, 0.1471], ["Br", "8b", 0.2352, 0.4148, 0.3724], ["Br", "8b", 0.2491, 0.2505, 0.6358]], "relaxed_in": "r²SCAN+rVV10", "starting_structure": "a calculated one from the Alexandria database"}, "ground_state": {"method": "r²SCAN+rVV10", "program": "our DFT code", "energy_above_hull_meV_per_atom": 11, "magnetic_order": "antiferromagnetic", "kind_of_order_is_decided_in_this_method": false}, "notes_on_the_results": {"notes": ["Part of Sc 3d lies far down, among the s bands, which pull its lower mark down to −9.0 eV, and can pull its centre too, which comes out at −3.34 eV, so neither is given as a value.", "The remaining notes are on the crystal's structure and ground state.", "The crystal's relaxation began in space group P6_3mc with 24 atoms in the primitive cell, and didn't keep that symmetry.", "Against the structure on which the magnetic orders were first compared, the lowest one's relaxation strains the crystal by up to 2.0% and shifts atoms by up to 0.23 Å."]}, "run_times": {"this_property": ["Our DFT code, r²SCAN+rVV10 single point with density of states (48 atoms, 36 k-points, 175-point k-mesh for the density of states, spin-polarised): 10 min on 16 vCPUs (Intel Xeon)."]}}